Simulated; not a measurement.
{"formula": "LaAs2P3", "space_group": "P2_1/m", "property": "point defect", "of": {"defect": "O on P's site", "site": ["P", "2e", 0.2837, 0.25, 0.9325]}, "method": {"name": "HSE06 supercell at one k-point, with the atoms held where r²SCAN left them after a search in PBEsol, and corrected for its size", "program": "VASP 6.6.1, with our DFT code for the band gap and the permittivities, and pydefect 0.10.1 for the correction", "known_error": "Twenty donors' levels were 0.13 eV from measured ones on average, but the eight deeper than 0.1 eV were 0.3 off and the worst 1.2; those tests had no host whose gap r²SCAN closes."}, "notes": ["Charges from +3 to −1 were calculated, in a supercell of 48 atoms whose images lie 9.9 Å apart. There, at one mean-value k-point, away from Γ, VASP relaxed 13 defect structures with PBEsol, and then, with r²SCAN, the best at each charge that the defect held. A relaxation stops, often at its first step in the second functional, once it is predicted to gain under 4 meV more in the first or 8 meV in the second, and that gain is counted. One that runs out of steps may have up to 50 meV left. The size correction (after Kumagai and Oba) uses a static permittivity of 15 to 20 by axis, from our DFT code's perturbation theory with r²SCAN. That functional gives this crystal next to no gap, so the permittivity is a rough one, from a coarse k-mesh that avoids the points of high symmetry, and with the response to a field in HSE06. Of two sites it is on the one that is lowest at a charge of +1, by 1.47 eV in PBEsol. Its other charges were started only there, and on another site its levels may differ."], "caution": "Some of these results are doubtful; see the notes after them.", "values": {"host_band_gap_eV": 0.09, "stable_charges": null, "transition_levels": [{"charges": "0/-1", "above_valence_band_eV": null, "below_conduction_band_eV": null}]}, "structure": {"cell": {"a": 4.967, "b": 9.854, "c": 5.771, "beta": 107.26}, "sites": [["La", "2e", 0.0807, 0.25, 0.3861], ["As", "4f", 0.2785, 0.5517, 0.3778], ["P", "2e", 0.2837, 0.25, 0.9325], ["P", "4f", 0.3841, 0.593, 0.0219]], "relaxed_in": "r²SCAN", "starting_structure": "a calculated one, made by putting other elements into a structure from the Materials Project or the Crystallography Open Database and relaxing it with the learned potential PET-OMat"}, "ground_state": {"method": "r²SCAN", "program": "our DFT code", "energy_above_hull_meV_per_atom": 11, "magnetic_order": "none"}, "notes_on_the_results": {"notes": ["VASP then ran HSE06 on two of the defect's structures and on the perfect cell, with the atoms held. Those are the states that were stable in r²SCAN or might become so, and the hybrid hasn't tested any other charge. The valence-band top is the perfect cell's highest level, moved by r²SCAN's step from its k-point to the true top, and the gap of 0.1 eV is HSE06's by our DFT code.", "As the Fermi level rises through the gap, the defect's charge seems to go from 0 to −1. (0/−1) isn't settled, and came out shallow: no deeper state of its hole was found, and a hydrogen-like model with a calculated band mass of 0.45 free-electron masses binds it by roughly 0.019 eV. No positive state was found to be stable in the gap.", "Counting from the valence-band top, the study from r²SCAN's energies, in the same gap, has (0/−1) shallow, about 0.019 eV from the valence-band top by a hydrogen-like model. Not all of that study's levels are settled.", "At a charge of −1, it has 1 P at 1.59 Å, where P had 2 P at 2.22 Å (of which 1 P is now 2.93 Å away), and lies 0.9 Å off the site.", "In HSE06 some of the charge is in a band at a charge of 0, so that state is left out.", "Much of the conduction-band bottom lies on La, whose 4f levels r²SCAN misplaces, so the defect's levels are less sure than usual.", "These further numbers aren't settled. A state at a charge of 0 isn't counted, since some of the charge is in a band. If it is counted, then by HSE06's own states, at 0 and −1, (0/−1) lies 0.09 eV inside the valence band. The energy of so spread a hole depends on the cell. At its one k-point, the perfect crystal's highest filled level lies 0.27 eV below the valence-band top, and the hole gains up to 0.12 eV by exchange with itself.", "With so narrow a gap in r²SCAN the bands are far from parabolic, so the band mass is rough, and so is a shallow level's depth. Only the nearest neighbours are listed, so longer bonds may be left out.", "The study in r²SCAN has this doubt. By a count of its electrons it could be a donor, but no run at a positive charge gave a state that is counted. r²SCAN's valence band lies above HSE06's, and may cover a donor level. So any level near that band may be wrong, and a positive charge may be stable.", "In r²SCAN the crystal's bands meet or nearly do, so its step to the valence-band top is rough.", "The remaining notes are on the crystal's structure and ground state.", "The ground state's bands, in r²SCAN, touch or overlap only slightly, and that functional can close a real gap."]}, "run_times": {"this_property": ["Our DFT code, r²SCAN single point (12 atoms, 40 k-points): 13 s on 4 vCPUs (Intel Xeon Platinum 8259CL).", "Our DFT code, HSE06 single point with band energies, 2 runs (12 atoms, 72 k-points): 3.0 min (bands at 5 k-points) and 4.8 min (bands at 4 k-points) on 16 vCPUs (AMD EPYC).", "Our DFT code, r²SCAN single point with band energies (12 atoms, 90 k-points, bands at 4 k-points): 10 s on 4 vCPUs (AMD EPYC 9R45).", "Our DFT code, r²SCAN DFPT permittivity and Born charges with their ground state (12 atoms, 40 k-points): 28 min on 4 vCPUs (Intel Xeon Platinum 8259CL).", "Our DFT code, HSE06 DFPT permittivity and Born charges with their ground state (12 atoms, 40 k-points): 54 min on 32 vCPUs (Intel Xeon).", "Our DFT code, r²SCAN DFPT Γ-point phonons with their ground state (12 atoms, 40 k-points): 45 min on 4 vCPUs (Intel Xeon 6975P-C).", "pydefect, finite-size charge corrections, 13 runs: 2 to 3 s each on 4 vCPUs (AMD EPYC), summing to 36 s.", "Its runs, timed or not, include those on the perfect crystal, and the semilocal search for the defect's structures."]}}